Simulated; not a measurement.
{"formula": "TiGeTe6", "space_group": "C2/m", "property": "point defect", "of": {"defect": "Sb on Te's site", "site": ["Te", "4i", 0.0893, 0, 0.1163]}, "method": {"name": "HSE06 supercell at one k-point, with the atoms held where r²SCAN+rVV10 left them after a search in PBEsol, and corrected for its size", "program": "VASP 6.6.1, with our DFT code for the band gap and the permittivities, and pydefect 0.10.1 for the correction"}, "notes": ["Only the nearest neighbours are listed, so longer bonds may be left out."], "caution": "Some of these results are doubtful; see the notes after them.", "structure": {"cell": {"a": 14.289, "b": 3.916, "c": 17.631, "beta": 104.96}, "sites": [["Ti", "4i", 0.2357, 0, 0.2598], ["Ge", "4i", 0.2203, 0, 0.4066], ["Te", "4i", 0.0893, 0, 0.1163], ["Te", "4i", 0.1281, 0, 0.6545], ["Te", "4i", 0.1831, 0, 0.8202], ["Te", "4i", 0.3456, 0, 0.9812], ["Te", "4i", 0.3746, 0, 0.5361], ["Te", "4i", 0.4149, 0, 0.7459]], "relaxed_in": "r²SCAN+rVV10", "starting_structure": "a calculated one from the Materials Project"}, "values": {"host_band_gap_eV": 0.56}, "ground_state": {"method": "r²SCAN+rVV10", "program": "our DFT code", "energy_above_hull_meV_per_atom": 0, "magnetic_order": "none"}, "notes_on_the_results": {"notes": ["Charges from +1 to −1 were calculated, in a supercell of 80 atoms whose images lie 12.1 Å apart. There, at one mean-value k-point, away from Γ, VASP relaxed eleven defect structures with PBEsol, and then, with r²SCAN+rVV10, the best at each charge that the defect held. A relaxation stops, often at its first step in the second functional, once it is predicted to gain under 4 meV more in the first or 8 meV in the second, and that gain is counted. One that runs out of steps may have up to 50 meV left. The size correction (after Kumagai and Oba) uses a static permittivity of 9 to 66 by axis, from our DFT code's perturbation theory with r²SCAN. That functional gives this crystal a direct gap of only 0.53 eV, so the permittivity is a rough one, from a coarse k-mesh that avoids the points of high symmetry. Of three sites it is on the one that is lowest at a charge of −1, by 0.02 and 0.50 eV in PBEsol. Its other charges were started only there, and on another site its levels may differ. Of the six sites that Te has, only three were calculated.", "VASP then ran HSE06 on two of the defect's structures and on the perfect cell, with the atoms held. Those are the states that were stable in r²SCAN or might become so, and the hybrid hasn't tested any other charge. The valence-band top is the perfect cell's highest level, moved by r²SCAN's step from its k-point to the true top, and the gap of 0.6 eV is HSE06's by our DFT code. These values leave out spin–orbit coupling, which narrows the ground state's gap by 0.05 eV.", "As the Fermi level rises through the gap, the defect's charge seems to go from +1 to −1. (+1/−1) isn't settled: at a charge of 0, the search for a trapped hole found only one that is spread over many atoms, whose depth this method can't give. Whatever that state's energy, the charges +1 and −1 cross 0.21 eV above the valence-band top and 0.35 eV below the conduction-band bottom, so the acceptor level is at least that deep. The charge of +1 may not be stable at all, since the state at a charge of 0 may lie lower.", "Counting from the valence-band top, the study from r²SCAN+rVV10's energies, in the same gap, has (+1/−1) unsettled at 0.20 eV.", "At a charge of −1, it has 1 Ti at 2.87 Å and 4 Te at 2.93 to 3.13 Å, where Te had 1 Ti at 2.84 Å and 4 Te at 2.91 to 3.13 Å. At a charge of +1, it has 4 Te at 2.89 to 3.19 Å and 1 Ti at 3.36 Å, where Te had 1 Ti at 2.84 Å and 4 Te at 2.91 to 3.13 Å, and lies 0.5 Å off the site.", "The remaining notes are on the crystal's structure and ground state.", "In r²SCAN+rVV10, a gap as narrow as this crystal's is often half the real one, or less."], "on_the_method": {"known_error": "Only two deep acceptors' levels were checked, which were 0.06 and 0.13 eV deeper than measured."}}, "run_times": {"this_property": ["Our DFT code, r²SCAN single point (16 atoms, 24 k-points): 12 s on 4 vCPUs (AMD EPYC).", "Our DFT code, r²SCAN single point (16 atoms, 90 k-points): 7 s on 16 vCPUs (AMD EPYC).", "Our DFT code, r²SCAN single point with band energies, 4 runs (16 atoms, 60 k-points): from 11 s (bands at 11 k-points) to 37 s (bands at 88 k-points) on 16 vCPUs (AMD EPYC), summing to 91 s.", "Our DFT code, HSE06 single point with band energies (16 atoms, 40 k-points, bands at 9 k-points): 6.9 min on 32 vCPUs (AMD EPYC).", "Our DFT code, HSE06 single point (16 atoms, 40 k-points): 4.3 min on 32 vCPUs (AMD EPYC).", "Our DFT code, r²SCAN single point with band energies (16 atoms, 48 k-points, bands at 4 k-points): 25 s on 4 vCPUs (AMD EPYC).", "Our DFT code, r²SCAN DFPT permittivity and Born charges with their ground state (16 atoms, 24 k-points): 7.0 min on 16 vCPUs (AMD EPYC).", "Our DFT code, r²SCAN DFPT Γ-point phonons with their ground state (16 atoms, 24 k-points): 36 min on 16 vCPUs (AMD EPYC).", "pydefect, finite-size charge corrections, 12 runs: 2 to 3 s each on 4 vCPUs (AMD EPYC), summing to 30 s.", "Its runs, timed or not, include those on the perfect crystal, and the semilocal search for the defect's structures."]}}